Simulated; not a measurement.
{"formula": "Y5In3", "space_group": "P6_3/mcm", "property": "surface energy and work function", "of": {"face": "(1 0 -1 0)", "terminations": ["YIn, with Y at 1.88 Å beneath it as cut", "Y, with Y at 0.73 Å and In at 1.26 Å beneath it as cut"]}, "method": {"name": "r²SCAN on a slab", "program": "dft", "known_error": "In our r²SCAN tests, work functions were 0.2 eV too low on average and up to 0.7 (37 faces of 16 crystals), and five elements' mean surface energies within 21% of measurement; compounds' are untested."}, "notes": ["The surface stress is rough: in our test on one face of a metal, it went from 0.8 to 1.9 N/m with the mesh and the thickness.", "The cut breaks 20.0 Y–Y (3.77 to 3.96 Å) and 13.3 Y–In (3.16 to 3.22 Å) bonds per nm², for the two new faces together.", "The slab's two sides differ, so its energy and stress are their means, and any pair of numbers is in the order of the terminations.", "The slab is bare and stoichiometric. A learned potential (PET-OMat) chose its cut and starting positions, from which r²SCAN relaxed it, with its middle held. A reconstruction may have been missed, and no other thickness was tried."], "structure": {"cell": {"a": 9.057, "c": 6.628}, "sites": [["Y", "4d", "1/3", "2/3", 0], ["Y", "6g", 0.2401, 0, 0.25], ["In", "6g", 0.5996, 0, 0.25]], "relaxed_in": "r²SCAN", "starting_structure": "a calculated one from the Open Quantum Materials Database", "slab": {"atoms": 32, "thickness_A": 15.7, "surface_cell": {"a": 6.63, "b": 9.06, "gamma": 90.0}}}, "values": {"mean_surface_energy_J_per_m2": 1.09, "work_function_eV": [3.48, 3.08], "mean_tensile_surface_stress_averaged_over_directions_N_per_m": 0.4, "outer_atoms_move_out_from_slab_middle_A": [{"Y": -0.04, "In": 0.04}, {"Y": -0.28}]}, "ground_state": {"method": "r²SCAN", "program": "dft", "energy_above_hull_meV_per_atom": 21, "magnetic_order": "none"}, "notes_on_the_results": {"notes": ["The remaining notes are on the crystal's structure and ground state.", "Another structure of this formula, one built by analogy in space group I4/mcm, lies 18 meV per atom below the crystal."]}, "run_times": {"this_property": ["The learned potential PET-OMat, first guess at the structure, which DFT may not use (16 atoms): 8 s on 4 vCPUs (AMD EPYC).", "The learned potential PET-OMat, screening and relaxations of candidate slabs, 4 runs (at most 112 atoms): from 1.7 min (1 face) to 5.5 min (12 faces) on 16 vCPUs (AMD EPYC), summing to 11 min.", "r²SCAN relaxation in a fixed cell, 4 runs (cell with vacuum, 5 steps): from 35 s (32 atoms, 16 k-points) to 1.8 min (48 atoms, 16 k-points) on 16 vCPUs (AMD EPYC), summing to 5.0 min.", "r²SCAN single point, 8 runs: from 11 s (16 atoms, 360 k-points) to 1.8 min (48 atoms, 30 k-points, cell with vacuum) on 16 vCPUs (AMD EPYC), summing to 7.2 min.", "Together these used 6.2 vCPU-hours.", "These runs were for 4 cuts of its faces together."]}}